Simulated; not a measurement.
{"formula": "BeNH", "space_group": "P4/nmm", "property": "spin–orbit splittings at the band edges", "method": {"name": "r²SCAN with spin–orbit coupling", "program": "dft", "known_error": "In our tests on 11 semiconductors with no atom heavier than tellurium, r²SCAN's split-off energies were typically 5% under the measured ones (in Carrier and Wei, arXiv:cond-mat/0403409), while its gaps are usually too narrow, and its spin splittings have had only one test against measurement (Sakano et al., arXiv:1205.3005)."}, "notes": ["The bands, and so the gap, were made self-consistent with spin–orbit coupling, with no atom moved.", "The crystal has an inversion, which with time reversal keeps every level twofold, so no band's spins are split.", "The remaining notes are on the crystal's structure and ground state.", "The gap in r²SCAN+rVV10 is typically 20 to 30% too narrow, by our tests."], "values": {"r²SCAN_gap_without_the_coupling_eV": 3.91, "r²SCAN_gap_with_the_coupling_eV": 3.91, "valence_top_at": "Γ", "conduction_bottom_at": "Γ", "valence_spin_splitting_meV": 0, "valence_spin_splitting_coefficient_α_eV_Å": 0, "conduction_spin_splitting_meV": 0, "conduction_spin_splitting_coefficient_α_eV_Å": 0}, "structure": {"origin_choice": 2, "cell": {"a": 3.064, "c": 4.52}, "sites": [["Be", "2a", 0.75, 0.25, 0], ["N", "2c", 0.25, 0.25, 0.179], ["H", "2c", 0.25, 0.25, 0.4032]], "relaxed_in": "r²SCAN+rVV10", "starting_structure": "a calculated one from the Open Quantum Materials Database"}, "ground_state": {"method": "r²SCAN+rVV10", "program": "dft", "energy_above_hull_meV_per_atom": 0, "magnetic_order": "none"}, "notes_on_the_results": {"notes": ["Without the coupling, neither edge is a threefold level that lies clear of the other bands, so no split-off energy is given."]}, "run_times": {"this_property": ["r²SCAN single point, 2 runs (6 atoms): 3 s (192 k-points) and 5 s (864 k-points) on 4 vCPUs (AMD EPYC).", "r²SCAN single point with band energies, 2 runs (6 atoms, 192 k-points): 4 s (bands at 13 k-points) and 5 s (bands at 144 k-points) on 4 vCPUs (AMD EPYC).", "r²SCAN+SOC single point with band energies (6 atoms, 192 k-points, with a search for the band edges over many further k-points): 5 s on 4 vCPUs (Intel Xeon).", "Together these used 88 vCPU-seconds."]}}